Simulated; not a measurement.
{"formula": "Tl3Y2PuTe6", "space_group": "C2/m", "property": "effective masses", "method": {"name": "r²SCAN+rVV10 without spin–orbit coupling or phonons, as the bare bands' conductivity masses, averaged over each edge's carriers at 300 K", "program": "The DFT code and BoltzTraP2 26.3.1", "known_error": "We have no test on magnets or on bands as narrow as its electrons', whose masses depend strongly on the functional, and whose real carriers often hop as small polarons."}, "notes": ["A carrier's mass is the harmonic mean over directions.", "The distance to the next band is the least at one k-point, among the states within 0.1 eV of the edge.", "The moments are held in their order, which a real crystal may have lost at 300 K. Another order, even of nearly the same energy, can halve or double a heavy mass.", "Values are capped at 50 mₑ. A heavier mass is only rough, and the interpolation's noise can make it far too light.", "In reality an actinide's 5f bands are much changed by spin–orbit coupling and by correlation, which are left out, so the figures for any edge that is made of them are only a rough guide.", "The remaining notes are on the crystal's structure and ground state.", "A partly filled 5f shell has several states in r²SCAN, and a calculation can end in one that is up to 0.1 eV per atom above the lowest, with another gap and another ranking of the magnetic orders.", "r²SCAN+rVV10 can choose the wrong magnetic order, or give one to a crystal that really has none."], "caution": "Some of these results are doubtful; see the notes after them.", "structure": {"cell": {"a": 7.693, "b": 13.397, "c": 8.458, "beta": 107.83}, "sites": [["Tl", "2a", 0, 0, 0], ["Tl", "4g", 0, 0.3352, 0], ["Y", "4h", 0, 0.1669, 0.5], ["Pu", "2d", 0, 0.5, 0.5], ["Te", "4i", 0.2339, 0, 0.7161], ["Te", "8j", 0.2414, 0.3306, 0.7172]], "relaxed_in": "r²SCAN+rVV10", "starting_structure": "a calculated one from the Alexandria database"}, "values": {"electron_mass_mₑ": 17, "electron_masses_by_direction_mₑ": {"along b": 10, "along a": 12, "normal to the ab plane": "over 50"}, "electron_density_of_states_mass_mₑ": 10, "effective_density_of_conduction_states_at_300_K_per_cm3": 8.4e+20, "distance_to_the_next_conduction_band_of_its_spin_eV": 0.03, "hole_mass_mₑ": 0.43, "hole_masses_by_direction_mₑ": {"at 3° from the normal to the ab plane": 0.31, "along b": 0.53, "at 3° from a": 0.55}, "hole_density_of_states_mass_mₑ": 0.45, "effective_density_of_valence_states_at_300_K_per_cm3": 7.4e+18, "distance_to_the_next_valence_band_of_its_spin_eV": 0.2}, "ground_state": {"method": "r²SCAN+rVV10", "program": "dft", "energy_above_hull_meV_per_atom": 0, "magnetic_order": "antiferromagnetic"}, "notes_on_the_results": {"notes": ["Electrons: 10.3 mₑ along b, 12.2 along a and 360 normal to the ab plane, with a harmonic mean of 16.5. Their density-of-states mass, with all bands and valleys, is 10.4 mₑ. At the edge's own wavevector, the next band of its spin lies 0.08 eV higher. Among the states within 0.1 eV of the edge, that vertical distance falls to about 0.03 eV.", "The gap of these bands, 0.46 eV, is well under HSE06's, 1.19, so their edges may be other states than the real ones, or have other shapes.", "The magnetic cell is twice as large as the crystal's primitive cell. That folds the bands, so the next band can be the same one, brought from another wavevector.", "The remaining notes are on the crystal's structure and ground state.", "The ground state's moments on plutonium are the spins alone, without the orbital moments that spin–orbit coupling brings. The real moments on plutonium, and their order, may be quite different, or they may vanish.", "The ground state's band edges weren't searched for again with spin–orbit coupling, so its gap with that may be too wide.", "In r²SCAN+rVV10, a gap as narrow as this crystal's is often half the real one, or less."]}, "run_times": {"this_property": ["r²SCAN+rVV10 single point with band energies, 6 runs (24 atoms, 60 k-points, spin-polarised): from 2.6 min (bands at 5 k-points) to 14 min (bands at 172 k-points) on 16 vCPUs, summing to 59 min.", "BoltzTraP2, band interpolation and Boltzmann transport (24 atoms, 10 bands, 342 irreducible k-points): 10 s on 4 vCPUs (Intel Xeon).", "Together these used 16 vCPU-hours."]}}